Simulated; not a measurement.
{"formula": "Hf6VRh5", "space_group": "Pmmn", "property": "orbital make-up of the electronic states", "method": {"name": "r²SCAN, with Löwdin's projections of the states", "program": "our DFT code", "known_error": "In our tests on 61 crystals, our DFT code and VASP agreed within 0.05 eV on a centre and 1 point on a share nine times in ten, but another choice of orbitals often changes a share by 10 to 60% of itself, and typically moves a centre by 0.1 eV, or by 0.3 for an early metal's d and 0.7 for a metal's p."}, "notes": ["Our DFT code projects the states on free atoms' orbitals, made orthogonal by Löwdin's method, and our own script averages over energy, so counts and shares are approximate.", "A shell's centre is the mean energy of the middle 80% of its filled states, over all its element's atoms, and its marks are the means around their 10% and 90% points. Its count includes its share of the bonds, so a formally empty shell has one too.", "Energies are from the Fermi level, and states are counted down to −12 eV, or −17 for Hf 5d and V 3d. A shell may have gaps between its marks, so its centre is a mean and needn't be a level. Weight in a distant band can pull a mark far out, and the centre too.", "Densities of states are of both spins, and are converged to about 5%, except beside narrow peaks and in dips. Those at the Fermi level are averaged over about 0.1 eV, so beside a steep edge they take in its tail.", "The rest of the states lies in shells that aren't named, such as most elements' outer s, or in no orbital, as between the atoms. Most metals' empty p shells aren't projected on, so their neighbours' counts and shares take in part of that weight.", "These states are calculated without spin–orbit coupling, which would split Hf 5d.", "The remaining notes are on the crystal's structure and ground state.", "r²SCAN can give a metal moments that are too large, or that the real one lacks, and can choose the wrong order."], "structure": {"origin_choice": 2, "cell": {"a": 4.563, "b": 6.463, "c": 14.269}, "sites": [["Hf", "4e", 0.25, 0.0009, 0.0798], ["Hf", "4e", 0.25, 0.0102, 0.7477], ["Hf", "4e", 0.25, 0.5094, 0.4148], ["V", "2a", 0.25, 0.25, 0.2466], ["Rh", "2a", 0.25, 0.25, 0.5585], ["Rh", "2a", 0.25, 0.25, 0.9223], ["Rh", "2b", 0.25, 0.75, 0.2297], ["Rh", "2b", 0.25, 0.75, 0.596], ["Rh", "2b", 0.25, 0.75, 0.8997]], "relaxed_in": "r²SCAN", "starting_structure": "a calculated one from the Alexandria database"}, "values": {"filled_shells": {"Hf 5d": {"electrons_per_atom": 2.9, "centre_eV": -2.89, "lower_mark_eV": -4.8, "upper_mark_eV": -0.5}, "V 3d": {"electrons_per_atom": 3.9, "centre_eV": -1.83, "lower_mark_eV": -3.7, "upper_mark_eV": -0.8}, "Rh 4d": {"electrons_per_atom": 8.3, "centre_eV": -3.31, "lower_mark_eV": -4.7, "upper_mark_eV": -1.7}}, "states_at_the_fermi_level_per_eV_per_atom": 0.47, "mean_states_per_eV_per_atom_in_ranges_from_the_fermi_level": {"−1.5 to 0 eV": 0.58, "−0.3 to 0 eV": 0.59, "0 to 0.3 eV": 0.63, "0 to 1.5 eV": 0.94}, "shares_at_the_fermi_level_percent": {"Hf 5d": 50, "Rh 4d": 27, "V 3d": 7, "the rest": 16}, "states_at_the_fermi_level_per_eV_per_atom_of_its_element": {"Hf 5d": 0.47, "V 3d": 0.42, "Rh 4d": 0.3}}, "ground_state": {"method": "r²SCAN", "program": "our DFT code", "energy_above_hull_meV_per_atom": 46, "magnetic_order": "ferromagnetic"}, "notes_on_the_results": {"notes": ["Within 1.5 eV of the Fermi level the density of states, per eV and atom and averaged over about 0.1 eV, is highest (1.11) at +0.70 eV. Within 1.5 eV of the Fermi level it is lowest (0.32) at −0.80 eV.", "The remaining notes are on the crystal's structure and ground state.", "The crystal's relaxation began in space group Immm with 12 atoms in the primitive cell, and didn't keep that symmetry."]}, "run_times": {"this_property": ["Our DFT code, r²SCAN single point with density of states (48 atoms, 144 k-points, 450-point k-mesh for the density of states, spin-polarised): 66 min on 16 vCPUs (Intel Xeon)."]}}